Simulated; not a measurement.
{"formula": "WMo2Te4Se2", "space_group": "P3m1", "property": "spin–orbit splittings at the band edges", "method": {"name": "r²SCAN with spin–orbit coupling", "program": "dft", "known_error": "In our tests on 11 semiconductors with no atom heavier than tellurium, r²SCAN's split-off energies were typically 5% under the measured ones (in Carrier and Wei, arXiv:cond-mat/0403409), while its gaps are usually too narrow, and its spin splittings have had only one test against measurement (Sakano et al., arXiv:1205.3005)."}, "notes": ["The bands, and so the gap, were made self-consistent with spin–orbit coupling, with no atom moved."], "caution": "The crystal's structure or ground state is in some doubt; see the notes after the results.", "values": {"r²SCAN_gap_without_the_coupling_eV": 0.25, "r²SCAN_gap_with_the_coupling_eV": null, "valence_top_at": "H", "conduction_bottom_at": "H", "valence_spin_splitting_meV": 490, "conduction_spin_splitting_meV": 16}, "structure": {"cell": {"a": 3.457, "c": 21.42}, "sites": [["W", "1a", 0, 0, 0], ["Mo", "1b", "1/3", "2/3", 0.3167], ["Mo", "1b", "1/3", "2/3", 0.6646], ["Te", "1a", 0, 0, 0.5794], ["Te", "1a", 0, 0, 0.7499], ["Te", "1b", "1/3", "2/3", 0.0855], ["Te", "1b", "1/3", "2/3", 0.9144], ["Se", "1a", 0, 0, 0.2415], ["Se", "1a", 0, 0, 0.3919]], "relaxed_in": "r²SCAN+rVV10", "starting_structure": "a calculated one from the Alexandria database"}, "ground_state": {"method": "r²SCAN+rVV10", "program": "dft", "energy_above_hull_meV_per_atom": 65, "magnetic_order": "none"}, "notes_on_the_results": {"notes": ["The coupling nearly closes the gap, and may have inverted the bands, which this calculation doesn't check.", "Without the coupling, neither edge is a threefold level that lies clear of the other bands, so no split-off energy is given.", "Spins at the valence edge: the band's two branches lie 487 meV apart, with their spins along [0 0 1]. The second branch is taken as the nearest level with an opposed spin that has over half in common with the edge (here 95%). That is the sum, over the atoms, of the smaller of the two states' shares on each, from a further run that projected them on atomic orbitals. A nearer level with an opposed spin lies 239 meV lower than the edge, but has only 10% in common with it by their shares on the atoms, and so is taken as another band's. The splitting includes any repulsion from that band. The edge is a valley away from the k-points at which time reversal makes them meet, so it has no linear coefficient. Of such points the band comes nearest to the edge at A, 319 meV lower, near which its branches part by 2αk, with α of 0.06 eV Å across [0 0 1] and next to nothing along it.", "Spins at the conduction edge: the band's two branches lie 16 meV apart, with their spins along [0 0 1]. The edge is a valley away from the k-points at which time reversal makes them meet, so it has no linear coefficient.", "The remaining notes are on the crystal's structure and ground state.", "Another structure of this formula, one from the Materials Project in space group P3m1 too but with its atoms arranged differently, lies 24 meV per atom below the crystal.", "In r²SCAN+rVV10, a gap as narrow as this crystal's is often half the real one, or less."]}, "run_times": {"this_property": ["r²SCAN single point, 2 runs (9 atoms): 11 s (98 k-points) and 17 s (225 k-points) on 4 vCPUs (Intel Xeon).", "r²SCAN single point with band energies, 2 runs (9 atoms, 144 k-points): 14 s (bands at 10 k-points) and 33 s (bands at 78 k-points) on 4 vCPUs (Intel Xeon).", "r²SCAN+SOC single point with band energies (9 atoms, 144 k-points, with a search for the band edges over many further k-points): 61 s on 16 vCPUs (AMD EPYC).", "r²SCAN+SOC single point with band energies (9 atoms, 144 k-points, bands at 3 k-points): 4.3 min on 4 vCPUs (Intel Xeon).", "Together these used 39 vCPU-minutes."]}}